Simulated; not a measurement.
{"formula": "YbMo6Se8", "space_group": "R-3", "property": "relaxed structure and formation energy", "method": {"name": "r²SCAN", "program": "dft", "known_error": "On compounds other than oxides and halides in our tests, it missed measured formation enthalpies by 0.06 eV per atom and volumes by 1.6% on average."}, "notes": ["A learned potential took the relaxation's first steps, and DFT finished it. No distortion of lower symmetry was looked for, except any that an order of spins or orbitals brings, so the crystal may be unstable against one.", "The values with spin–orbit coupling rest on a further run, with no atom moved and the spins started along c. All the others leave it out.", "The hull is built from a list of measured and predicted phases of these elements, in the same method. Most of those were relaxed by a learned potential and then loosely by DFT, which in a few left the potential's cell as it was.", "In our tests the cohesive energies of 22 transition metals missed by 0.4 eV per atom on average, and a compound carries its elements' errors in proportion.", "The states at the Fermi level are averaged over about 0.1 eV.", "A label such as Se1 counts that element's sites, in the structure's order.", "The formation energy is relative to fcc Yb, bcc Mo and trigonal Se.", "Our list of phases has no other structure of this formula, so none was compared.", "r²SCAN binds trivalent Yb too weakly, by about 0.6 eV for each Yb atom beyond its usual error, and divalent YbCl₂ by 0.4, in our tests against measurement. It also puts Yb's filled 4f levels too high, which narrows the gap of a compound of divalent Yb or closes it."], "caution": "Some of these results are doubtful; see the notes after them.", "structure": {"cell": {"a": 9.55, "c": 11.864}, "sites": [["Yb", "3a", 0, 0, 0], ["Mo", "18f", 0.0167, 0.1684, 0.4065], ["Se", "6c", 0, 0, 0.2381], ["Se", "18f", 0.0021, 0.6266, 0.749]], "relaxed_in": "r²SCAN", "before_relaxation": {"source": "a calculated one from the Materials Project", "space_group": "R-3", "cell": {"a": 9.584, "c": 11.994}, "sites": [["Yb", "3a", 0, 0, 0], ["Mo", "18f", 0.0172, 0.17, 0.406], ["Se", "6c", 0, 0, 0.2392], ["Se", "18f", 0.002, 0.6271, 0.7502]]}}, "values": {"formation_energy_eV_per_atom": -0.827, "energy_above_hull_meV_per_atom": 0, "cohesive_energy_eV_per_atom": 4.56, "band_gap_eV": 0.0, "states_at_fermi_level_per_eV_per_atom": 0.86, "unenhanced_sommerfeld_coefficient_mJ_per_K2_per_mol_of_atoms": 2.02, "density_g_per_cm3": 7.34, "volume_Å3_per_atom": 20.82, "magnetic_order": "ferromagnetic", "kind_of_order_is_decided_in_this_method": false, "net_moment_μB_per_formula_unit": 0.43, "formation_energy_with_spin_orbit_eV_per_atom": -0.825, "band_gap_with_spin_orbit_eV": 0.0, "states_at_fermi_level_with_spin_orbit_per_eV_per_atom": 0.88, "dimensions_of_bonding": 3, "is_polar": false, "nearest_neighbours_Å": {"Mo–Se": 2.52, "Yb–Se": 2.82}, "neighbours": {"Yb": "8 Se (2 at 2.82 and 6 at 3.15 Å) [YbSe₈ cube]", "Mo": "5 Se at 2.52 to 2.76 Å and 4 Mo (2 at 2.66 and 2 at 2.70 Å)", "Se1": "3 Mo at 2.52 Å and 1 Yb at 2.82 Å", "Se2": "4 Mo (2 at 2.58, 1 at 2.66 and 1 at 2.76 Å) and 1 Yb at 3.15 Å"}, "lowest_mixture_of_other_formulas": [{"formula": "MoSe2", "space_group": "R3m", "share_of_atoms": 0.7, "formation_energy_eV_per_atom": -0.749, "structure_is_from": "the Materials Project"}, {"formula": "Mo", "share_of_atoms": 0.167}, {"formula": "YbSe", "space_group": "Fm-3m", "share_of_atoms": 0.133, "formation_energy_eV_per_atom": -2.265, "structure_is_from": "the Materials Project"}], "energy_above_that_mixture_meV_per_atom": -1}, "measured": ["Measured: band gap 0 eV (hR15, a metal, no gap)."], "notes_on_the_results": {"notes": ["Through its 8 Se, Yb shares edges with 6 Mo, and corners with 18 Mo. Through its 5 Se, Mo shares edges with 1 Yb and 5 Mo, and corners with 3 Yb and 4 Mo (Mo–Se–Mo 123 to 132°).", "The relaxed crystal is itself among the listed phases, one from the Materials Project, and the Materials Project or the COD lists a sample in its space group.", "The magnetic order is undecided, since the lowest states are too close to rank with confidence. DFT often gives a metal weak moments that the real one lacks, so this one's may not be real.", "Its Fermi level lies about 0.3 eV below a gap of about 1.2 eV, with 2 holes between them for every 15 atoms."]}, "run_times": {"relaxation_and_ground_state": ["r²SCAN single point, 5 runs (15 atoms): from 42 s (108 k-points, light settings) to 3.1 min (32 k-points, spin-polarised) on 4 vCPUs, summing to 10 min.", "r²SCAN single point, 3 runs (spin-polarised, light settings): from 59 s (15 atoms, 54 k-points) to 7.2 min (30 atoms, 54 k-points) on 16 vCPUs (AMD EPYC), summing to 10 min.", "r²SCAN single point, 4 runs (spin-polarised): from 14 s (15 atoms, 320 k-points) to 3.5 min (30 atoms, 162 k-points) on one H100 GPU, summing to 5.5 min.", "r²SCAN single point (30 atoms, 64 k-points, spin-polarised, light settings): 17 min on 32 vCPUs (AMD EPYC).", "r²SCAN relaxation, 2 runs (15 atoms, 128 k-points, spin-polarised): 32 s (6 steps) and 1.8 min (10 steps) on one H100 GPU.", "r²SCAN relaxation (15 atoms, 288 k-points, spin-polarised, 3 steps): 9.2 min on 16 vCPUs (AMD EPYC).", "r²SCAN single point, with its SCF unconverged (30 atoms, 54 k-points, spin-polarised, light settings): 12 min on 4 vCPUs (AMD EPYC 9R45).", "r²SCAN single point with band energies, 2 runs (15 atoms, 324 k-points, spin-polarised): 2.0 min (bands at 136 k-points) and 4.0 min (bands at 56 k-points) on 16 vCPUs.", "r²SCAN single point with band energies (15 atoms, 324 k-points, bands at 15 k-points, spin-polarised): 18 s on one H100 GPU.", "r²SCAN single point with density of states (15 atoms, 54 k-points, 432-point k-mesh for the density of states, spin-polarised): 11 s on one H100 GPU.", "r²SCAN+SOC single point with density of states (15 atoms, 54 k-points, 432-point k-mesh for the density of states): 37 s on one H100 GPU.", "Together these used 17 vCPU-hours and 8.9 min of an H100."]}}